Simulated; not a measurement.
{"formula": "Ba2CdTe3", "space_group": "Pnma", "property": "dielectric response", "method": {"name": "r²SCAN perturbation theory for the field, and r²SCAN+rVV10 finite displacements for the vibrations, at 0 K", "program": "dft", "known_error": "In our tests against measurements, in r²SCAN, electronic permittivities of main-group and closed-shell compounds were typically 4% too high (65 crystals), and static ones under 20 were 4% off (85, mostly measured at room temperature)."}, "notes": ["The indices and the reflectance, at normal incidence, hold well below the gap and above the vibrations, and the polarisability is by Clausius and Mossotti's relation. A single permittivity is a mean over directions, and the single index and the reflectance follow from the mean electronic permittivity. The principal indices are listed lowest first, and the birefringence is their spread.", "Tensors have x along a and y in the plane of a and b, and a Born tensor is that of the atom at its site's listed position, with a row for each direction of the field. An element's sites are numbered in the structure's order.", "The listed frequencies are harmonic, at Γ and transverse, with each degenerate set given once. Stability away from Γ wasn't calculated.", "The values leave out spin–orbit coupling.", "The remaining notes are on the crystal's structure and ground state.", "The gap in r²SCAN+rVV10 is typically 20 to 30% too narrow, by our tests.", "With spin–orbit coupling a gap in r²SCAN+rVV10 is usually too narrow, so it needn't be nearer the real one than the gap without."], "caution": "The crystal's structure or ground state is in some doubt; see the notes after the results.", "values": {"static_permittivity": 12.8, "electronic_permittivity": 6.48, "ionic_permittivity": 6.32, "refractive_index": 2.55, "principal_refractive_indices": [2.535, 2.538, 2.566], "birefringence": 0.031, "reflectance_below_the_gap": 0.19, "electronic_polarisability_Å3_per_formula_unit": 34.6, "static_permittivity_tensor": [[12.9, 0, 0], [0, 12.5, 0], [0, 0, 13.1]], "electronic_permittivity_tensor": [[6.43, 0, 0], [0, 6.58, 0], [0, 0, 6.44]], "born_charges_e": [{"site": "Ba1", "mean": 2.55, "tensor": [[2.52, 0, -0.33], [0, 2.87, 0], [-0.49, 0, 2.25]]}, {"site": "Ba2", "mean": 2.82, "tensor": [[2.98, 0, -0.11], [0, 2.36, 0], [-0.11, 0, 3.11]]}, {"site": "Cd", "mean": 2.03, "tensor": [[1.86, 0, -0.01], [0, 2.34, 0], [-0.06, 0, 1.89]]}, {"site": "Te1", "mean": -2.49, "tensor": [[-2.29, 0, -0.26], [0, -3.18, 0], [-0.13, 0, -1.98]]}, {"site": "Te2", "mean": -2.45, "tensor": [[-2.31, 0, 0.06], [0, -2.2, 0], [-0.06, 0, -2.83]]}, {"site": "Te3", "mean": -2.46, "tensor": [[-2.76, 0, 0.03], [0, -2.19, 0], [0.1, 0, -2.43]]}], "infrared_active_frequencies_cm-1": [30, 41, 42, 53, 57, 57, 59, 61, 65, 74, 75, 83, 85, 89, 92, 96, 97, 100, 108, 116, 119, 127, 133, 139, 140, 146, 151], "permittivity_that_each_adds": [0.0, 0.01, 0.02, 0.01, 0.33, 0.0, 0.01, 0.0, 0.01, 0.06, 0.48, 1.11, 0.08, 0.03, 0.0, 0.55, 1.42, 0.55, 0.55, 0.0, 0.0, 0.19, 0.49, 0.06, 0.04, 0.15, 0.17], "other_optical_frequencies_cm-1": [26, 27, 29, 40, 40, 41, 43, 47, 48, 51, 54, 55, 56, 58, 64, 68, 71, 72, 73, 73, 74, 78, 85, 88, 89, 94, 94, 95, 97, 101, 102, 107, 109, 120, 120, 134, 136, 136, 141, 150, 153, 162], "highest_polar_longitudinal_frequency_cm-1": 162}, "structure": {"cell": {"a": 9.846, "b": 4.761, "c": 19.136}, "sites": [["Ba", "4c", 0.0734, 0.25, 0.2133], ["Ba", "4c", 0.2463, 0.25, 0.9616], ["Cd", "4c", 0.1301, 0.25, 0.6357], ["Te", "4c", 0.0115, 0.25, 0.403], ["Te", "4c", 0.1936, 0.25, 0.7794], ["Te", "4c", 0.3872, 0.25, 0.5714]], "relaxed_in": "r²SCAN+rVV10", "starting_structure": "a measured one from the Crystallography Open Database"}, "ground_state": {"method": "r²SCAN+rVV10", "program": "dft", "energy_above_hull_meV_per_atom": 0, "magnetic_order": "none"}, "notes_on_the_results": {"notes": ["Of the 6.32 that the ions add to the mean permittivity, 1.42 comes from the vibration at 97 cm⁻¹ (kinetic energy 53% Ba and 47% Te), 1.11 from that at 83 cm⁻¹ (70% Ba and 28% Te) and 0.55 from that at 96 cm⁻¹ (70% Te and 29% Ba). The lowest vibration that adds 0.1 or more is at 57 cm⁻¹ (85% Te), and adds 0.33. The polar vibrations' mean frequency, weighted by what each adds and taken over inverse squares, is 91 cm⁻¹.", "The lowest optical vibration's kinetic energy is 47% Te, 34% Ba and 19% Cd, and the highest one's 53% Te and 40% Cd.", "The structure's symmetry forbids piezoelectricity.", "The remaining notes are on the crystal's structure and ground state.", "The ground state's band edges weren't searched for again with spin–orbit coupling, so its gap with that may be too wide."]}, "run_times": {"this_property": ["r²SCAN+rVV10 finite-difference Γ-point phonons with their ground state (24 atoms, 16 k-points): 4.9 min on 16 vCPUs (Intel Xeon).", "r²SCAN DFPT permittivity and Born charges with their ground state (24 atoms, 16 k-points, 64-point k-mesh for the density and further k-points of its own for the field's response): 15 min on 4 vCPUs (Intel Xeon 6975P-C).", "Together these used 2.3 vCPU-hours."]}}